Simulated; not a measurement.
{"series": "C6H6* → cyclo[CCHCHCHCHCH]* + H* (C6H6 is benzene, C6H6) on C54-TiSi₂(111)", "what_changes": "the layer that covers the face", "about": "These values are gathered from the members' own records, and the series may have further members that aren't given here. A pair of members is compared in the methods that have both. The methods disagree on it if two put it in opposite orders, each by more than any stated margin, and it's otherwise too close to tell if one is within that margin. Signs are counted likewise. A percentage is null where the mean size is within the margin. Agreement between methods doesn't show that they're right.", "quantities": [{"quantity": "the top above the free molecule, in eV", "methods_and_checks": ["Plane-wave PAW DFT. rev-vdW-DF2 made the structures and vibrations, from starts that learned potentials proposed, and r²SCAN+rVV10, optB88-vdW and RPBE are single points on those structures. optB88-vdW is close kin to rev-vdW-DF2, so their agreement shows little. RPBE has no dispersion, so it binds large fragments too weakly, to the slab and to each other. A star marks what is adsorbed. Energies are electronic, with no zero-point energy unless they say so. PET-MAD ran with D3 dispersion. A covered cell keeps its whole layer, and no barrier to getting through that is counted. Against 15 barriers of small molecules on Ru, Rh, Ir and NiAl, derived from measurements (three are those of functionals that match molecular beams, one of them RPBE), the mean absolute error was 0.41 eV (46% of the mean size) in rev-vdW-DF2, 0.50 (55%) in r²SCAN+rVV10, 0.35 (39%) in optB88-vdW and 0.16 (18%) in RPBE. On average rev-vdW-DF2 put the 7 from the gas 0.56 eV (77%) too low, the 5 splittings on the surface 0.29 eV (31%) too low and the 3 recombinations 0.28 eV (22%) too high. In rev-vdW-DF2, 29 differences between them of over 0.2 eV (0.87 on average) were 58% off, and 86% had the right sign. So rev-vdW-DF2 missed our pass mark (0.2 eV and 25%, with differences under 50% off and 85% right in sign). RPBE met it. Trends between faces are barely tested. No measured case had a halogen, a precursor or a large ligand, or was on Mo or a silicide. That check is of clean faces. Among spectators only two values were checked, water's binding among O on Ru and CO's barrier to burning among O on Rh (with 0.44 of a layer, against the measured 0.5), and the mean absolute error was 0.18 eV (20% of the mean size) in rev-vdW-DF2, 0.33 (37%) in r²SCAN+rVV10, 0.18 (21%) in optB88-vdW and 0.27 (30%) in RPBE. These are too few for a pass."], "members": [{"member": "none", "rev-vdW-DF2": 0.61, "r²SCAN+rVV10": 0.59, "optB88-vdW": 0.65, "RPBE": 1.47}, {"member": "Si*, 25 in the cell, or 18.4 a nm²", "note": "On the lowest proposed path DFT couldn't converge this step's saddle, so the barrier is only an estimate, which may be too high or too low. Its own record lists doubts. ", "r²SCAN+rVV10": -0.11, "optB88-vdW": -0.13, "RPBE": 0.71}]}]}